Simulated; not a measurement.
{"formula": "FeV2O4", "space_group": "I4_1/a", "property": "electronic permittivity and Born charges", "method": {"name": "HSE06 perturbation theory, with the ions held, on the structure from r²SCAN+U (U = 2.5 eV on Fe and 1 eV on V), in its magnetic order and averaged over that order's domains", "program": "dft", "known_error": "In our tests of HSE06 on 15 magnetic insulators, beside four in which it gave no value or didn't finish, the electronic permittivity was typically 6% from the measured one, and no crystal's mean error was much over 10%, except in two compounds of Eu, whose values were 20 and 51% too high."}, "notes": ["The indices and the reflectance, at normal incidence, hold well below the gap and above the vibrations, and the polarisability is by Clausius and Mossotti's relation. A single permittivity is a mean over directions, and the single index and the reflectance follow from the mean electronic permittivity. The principal indices are listed lowest first, and the birefringence is their spread.", "Tensors have x along a and y in the plane of a and b, and a Born tensor is that of the atom at its site's listed position, with a row for each direction of the field.", "The structure's stability wasn't tested in HSE06.", "The remaining notes are on the crystal's structure and ground state.", "A non-collinear magnetic order, of which none was calculated, may be lower.", "In our tests on oxides, the gap in r²SCAN with a U missed measured ones by 0.5 eV on average, and was about as often too wide as too narrow.", "r²SCAN+U can choose the wrong magnetic order, or give one to a crystal that really has none.", "With a U, an order of the d orbitals can distort a crystal far more than it really does."], "caution": "Some of these results are doubtful; see the notes after them.", "structure": {"origin_choice": 2, "cell": {"a": 5.997, "c": 8.474}, "sites": [["Fe", "4a", 0, 0.25, 0.125], ["V", "8d", 0, 0, 0.5], ["O", "16f", 0.0079, 0.0209, 0.7363]], "relaxed_in": "r²SCAN+U (U = 2.5 eV on Fe and 1 eV on V)", "starting_structure": "a measured one from the Crystallography Open Database"}, "values": {"electronic_permittivity": 5.01, "refractive_index": 2.24, "principal_refractive_indices": [2.238, 2.239, 2.239], "birefringence": 0.001, "reflectance_below_the_gap": 0.146, "electronic_polarisability_Å3_per_formula_unit": 10.4, "electronic_permittivity_tensor": [[5.01, 0, 0], [0, 5.01, 0], [0, 0, 5.01]], "born_charges_e": [{"site": "Fe", "mean": 2.62, "tensor": [[2.86, 0.06, 0], [-0.06, 2.86, 0], [0, 0, 2.14]]}, {"site": "V", "mean": 3.41, "tensor": [[3.04, -0.54, -0.06], [-0.61, 3.68, 0.68], [-0.31, 0.87, 3.5]]}, {"site": "O", "mean": -2.36, "tensor": [[-2.32, -0.14, -0.09], [-0.07, -2.47, 0.08], [0.14, -0.11, -2.29]]}]}, "ground_state": {"method": "r²SCAN+U", "program": "dft", "energy_above_hull_meV_per_atom": 0, "magnetic_order": "ferrimagnetic"}, "notes_on_the_results": {"notes": ["Where the gap without exact exchange is narrow or closed, as it is here, HSE06's electronic permittivity can be far off.", "The remaining notes are on the crystal's structure and ground state.", "The crystal's structure is within 0.1 Å of space group Fd-3m.", "The crystal's relaxation began in space group Fd-3m with 14 atoms in the primitive cell, and didn't keep that symmetry.", "The lowest calculated mixture of competing phases rests on the fitted energy of Fe, with which that metal's compounds are usually off by 0.1 eV for each of its atoms, and seldom by over 0.3. Alloys and other metal-rich compounds of Fe are left out in r²SCAN+U, and one of them might lower the mixture."]}, "run_times": {"this_property": ["HSE06 single point (14 atoms, 60 k-points, spin-polarised): 25 min on 16 vCPUs (AMD EPYC).", "HSE06 DFPT permittivity and Born charges with their ground state (14 atoms, 60 k-points, spin-polarised): 40 min on 32 vCPUs (AMD EPYC).", "Together these used 28 vCPU-hours."]}}